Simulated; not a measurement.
{"formula": "Ca2Ru3RhSi4", "space_group": "P-4m2", "property": "relaxed structure and formation energy", "method": {"name": "r²SCAN", "program": "dft", "known_error": "On alloys and other crystals with few anions or none in our tests, it missed measured formation enthalpies by 0.05 eV per atom and volumes by 1.5% on average. Its competing phases and elements may have used any of our builds. Put on one zero, their energies agreed within 0.13 meV per atom in nine of ten, but about one magnetic run in fifty ended in another state."}, "notes": ["A learned potential took the relaxation's first steps, and DFT finished it. No distortion of lower symmetry was looked for, except any that an order of spins or orbitals brings, so the crystal may be unstable against one.", "The hull is built from a list of measured and predicted phases of these elements, in the same method. Most of those were relaxed by a learned potential and then loosely by DFT, which in a few left the potential's cell as it was.", "In our tests the cohesive energies of 22 transition metals missed by 0.4 eV per atom on average, and a compound carries its elements' errors in proportion.", "The states at the Fermi level are averaged over about 0.1 eV.", "A label such as Ru1 counts that element's sites, in the structure's order.", "The formation energy is relative to fcc Ca, hcp Ru, fcc Rh and diamond Si.", "Our list of phases has no other structure of this formula, so none was compared."], "structure": {"cell": {"a": 4.165, "c": 9.682}, "sites": [["Ca", "2g", 0, 0.5, 0.2481], ["Ru", "1a", 0, 0, 0], ["Ru", "1b", 0.5, 0.5, 0], ["Ru", "1c", 0.5, 0.5, 0.5], ["Rh", "1d", 0, 0, 0.5], ["Si", "2g", 0, 0.5, 0.6176], ["Si", "2g", 0, 0.5, 0.8858]], "relaxed_in": "r²SCAN", "before_relaxation": {"source": "a guess, made by putting other elements into another crystal's structure, and relaxing or resizing it with learned potentials", "space_group": "P-4m2", "cell": {"a": 4.152, "c": 9.688}, "sites": [["Ca", "2g", 0, 0.5, 0.2489], ["Ru", "1a", 0, 0, 0], ["Ru", "1b", 0.5, 0.5, 0], ["Ru", "1c", 0.5, 0.5, 0.5], ["Rh", "1d", 0, 0, 0.5], ["Si", "2g", 0, 0.5, 0.6179], ["Si", "2g", 0, 0.5, 0.8832]]}}, "values": {"formation_energy_eV_per_atom": -0.856, "energy_above_hull_meV_per_atom": 3, "cohesive_energy_eV_per_atom": 5.57, "band_gap_eV": 0.0, "states_at_fermi_level_per_eV_per_atom": 0.45, "unenhanced_sommerfeld_coefficient_mJ_per_K2_per_mol_of_atoms": 1.06, "density_g_per_cm3": 5.92, "volume_Å3_per_atom": 16.8, "magnetic_order": "none", "dimensions_of_bonding": 3, "is_polar": false, "nearest_neighbours_Å": {"Ru–Si": 2.36, "Rh–Si": 2.37, "Ca–Ru": 3.18}, "neighbours": {"Ca": "6 Ru (4 at 3.18 and 2 at 3.21 Å), 2 Rh at 3.21 Å and 8 Si at 3.22 Å [2 more Si at 3.51 to 3.58 Å]", "Ru1 and Ru2": "4 Si at 2.36 Å, 4 Ru at 2.95 Å and 4 Ca at 3.18 Å", "Ru3": "4 Si at 2.37 Å, 4 Rh at 2.95 Å and 4 Ca at 3.21 Å", "Rh": "4 Si at 2.37 Å, 4 Ru at 2.95 Å and 4 Ca at 3.21 Å", "Si1": "2 Ru at 2.37 Å, 2 Rh at 2.37 Å, 1 Si at 2.60 Å and 4 Ca at 3.22 Å [1 more Ca at 3.58 Å]", "Si2": "4 Ru at 2.36 Å, 1 Si at 2.60 Å and 4 Ca at 3.22 Å [1 more Ca at 3.51 Å]"}, "lowest_mixture_of_other_formulas": [{"formula": "CaRu2Si2", "space_group": "I4/mmm", "share_of_atoms": 0.5, "formation_energy_eV_per_atom": -0.786, "structure_is_by_analogy": true}, {"formula": "CaRuRhSi2", "space_group": "I-4m2", "share_of_atoms": 0.5, "formation_energy_eV_per_atom": -0.933, "structure_is_from": "OQMD"}], "energy_above_that_mixture_meV_per_atom": 3}, "notes_on_the_results": {"notes": ["The relaxed crystal is itself among the listed phases, one built by analogy with a form of Nd₂Ru₃RhSi₄.", "No lower state came from starting with parallel or opposed spins."]}, "run_times": {"relaxation_and_ground_state": ["The learned potential PET-MAD, first guess at the structure, which DFT may not use (10 atoms): 10 s on 4 vCPUs (AMD EPYC).", "r²SCAN single point, 10 runs (10 atoms): from 13 s (196 k-points, light settings) to 32 s (576 k-points) on 4 vCPUs (AMD EPYC), summing to 3.2 min.", "r²SCAN single point, 2 runs (20 atoms, 108 k-points, spin-polarised, light settings): 25 to 28 s each on 16 vCPUs.", "r²SCAN relaxation (10 atoms, 256 k-points, 5 steps): 8 s on 16 vCPUs (AMD EPYC).", "r²SCAN single point with band energies (10 atoms, 256 k-points, bands at 144 k-points): 16 s on 16 vCPUs (AMD EPYC).", "Together these used 34 vCPU-minutes."]}}